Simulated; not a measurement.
{"formula": "Tl2ZnCl4", "space_group": "P2_1/m", "property": "Bader charges", "method": {"name": "r²SCAN+rVV10, with Bader's analysis of the density", "program": "our DFT code", "known_error": "In our tests on over 100 crystals, our DFT code's and VASP's mean charges of an element differed by 0.01 e in the median, and by about 0.3 e at most, in perchlorates, where our DFT code's match a calculation with all the electrons."}, "notes": ["A Bader charge is not an oxidation state: in a salt it's usually smaller, and in an alloy it also counts how the atoms share the space.", "Our own script averages the atoms' charges, and gives any maximum of the density on a bond between two like atoms of a non-metal or metalloid to those atoms.", "The values leave out spin–orbit coupling.", "The remaining notes are on the crystal's structure and ground state.", "Without spin–orbit coupling, the gap in r²SCAN+rVV10 of a halide of Tl or Pb is typically about 10% too narrow.", "With spin–orbit coupling a gap in r²SCAN+rVV10 is usually too narrow, so it needn't be nearer the real one than the gap without."], "structure": {"cell": {"a": 6.57, "b": 6.9, "c": 9.13, "beta": 110.52}, "sites": [["Tl", "2e", 0.1876, 0.25, 0.028], ["Tl", "2e", 0.3138, 0.25, 0.5897], ["Zn", "2e", 0.8052, 0.25, 0.2238], ["Cl", "2e", 0.5685, 0.25, 0.3503], ["Cl", "2e", 0.636, 0.25, 0.9591], ["Cl", "4f", -0.0306, 0.0074, 0.7085]], "relaxed_in": "r²SCAN+rVV10", "starting_structure": "a calculated one from the Open Quantum Materials Database"}, "values": {"mean_charges_e": {"Tl": 0.77, "Zn": 1.14, "Cl": -0.67}, "mean_basin_volumes_Å3": {"Tl": 30.6, "Zn": 11.9, "Cl": 30.2}}, "ground_state": {"method": "r²SCAN+rVV10", "program": "our DFT code", "energy_above_hull_meV_per_atom": 0, "magnetic_order": "none"}, "run_times": {"this_property": ["Our DFT code, r²SCAN+rVV10 single point with Bader charges (14 atoms, 96 k-points): 14 s on 16 vCPUs (Intel Xeon)."]}}